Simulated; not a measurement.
{"series": "The resistivity of Sb in place of an atom in conductors for wiring", "what_changes": "the conductor, and the site in a compound", "about": "These values are gathered from the members' own records, and the series may have further members that aren't given here. A pair of members is compared in the methods that have both. The methods disagree on it if two put it in opposite orders, each by more than any stated margin, and it's otherwise too close to tell if one is within that margin. Signs are counted likewise. A percentage is null where the mean size is within the margin. Agreement between methods doesn't show that they're right.", "quantities": [{"quantity": "the added resistivity in the dilute limit, in µΩ·cm per at.%, as a mean over directions", "methods_and_checks": ["The cold residual resistivity of a lone relaxed defect, by plane-wave PAW DFT, with no spin–orbit coupling. This method passed its lab check on elemental metals. The main method differed from the measured residual resistivities of 67 solutes and vacancies, in 12 elemental metals, by 30% on average, where our limit for passing is 35%. The 6 vacancies were off by a factor of 1.6 on average (5 too high), and the 12 solutes in cobalt by a factor of 1.6 on average (11 too low). The worst was a magnetic solute, too low by a factor of 4.9 in r²SCAN, but within a quarter in three other functionals. The main method differed from 6 less certain values, among them Ru's only two, by a factor of 2.3 on average. We found no measurement for Rh, Ir or a compound."], "members": [{"member": "Cu: Sb on the Cu site", "r²SCAN": 4.72, "PBEsol": 4.5, "RPBE": 4.86, "LAK": 5.19}, {"member": "Al3Sc: Sb on the Al site", "r²SCAN": 2.85, "PBEsol": 2.87, "RPBE": 3.18, "LAK": 2.81}, {"member": "Al3Sc: Sb on the Sc site", "note": "In r²SCAN it lies 0.7 eV above two separate defects, Sb on the Al site and Al on the Sc site, so it's probably only metastable against parting into those.", "r²SCAN": 10.9, "PBEsol": 10.8, "RPBE": 10.8, "LAK": 10.3}, {"member": "CoSi2: Sb on the Co site", "note": "In r²SCAN it's only metastable, since the same atoms are 0.21 eV lower as a pair: Sb on one of Si's sites, near Si on the Co site.", "r²SCAN": 6.71, "PBEsol": 6.61, "RPBE": 6.81, "LAK": 6.92}, {"member": "CoSi2: Sb on the Si site", "r²SCAN": 0.964, "PBEsol": 0.979, "RPBE": 1.05, "LAK": 0.991}, {"member": "CuAl2: Sb on the Al site", "r²SCAN": 2.72, "PBEsol": 2.39, "RPBE": 2.29, "LAK": 2.65}, {"member": "CuAl2: Sb on the Cu site", "note": "In r²SCAN it lies 0.8 eV above two separate defects, Sb on the Al site and Al on the Cu site, so it's probably only metastable against parting into those.", "r²SCAN": 4.47, "PBEsol": 3.88, "RPBE": 3.72, "LAK": 4.55}, {"member": "Ir: Sb on the Ir site", "r²SCAN": 4.25, "PBEsol": 4.23, "RPBE": 4.27, "LAK": 4.34}, {"member": "Mo: Sb on the Mo site", "r²SCAN": 6.75, "PBEsol": 6.21, "RPBE": 6.57, "LAK": 7.65}, {"member": "NiAl: Sb on the Al site", "r²SCAN": 1.87, "PBEsol": 1.85, "RPBE": 1.91, "LAK": 1.89}, {"member": "NiAl: Sb on the Ni site", "note": "The small cell's value is 16% lower, so the large one's may not have converged. Its r²SCAN energy of formation is about 0.4 eV lower than in the small cell, and so may not have converged. In r²SCAN it lies 0.5 eV above two separate defects, Sb on the Al site and Al on the Ni site, so it's probably only metastable against parting into those.", "r²SCAN": 5.36, "PBEsol": 5.21, "RPBE": 5.27, "LAK": 5.59}, {"member": "NiSi: Sb on the Ni site", "note": "In r²SCAN it lies 0.5 eV above two separate defects, Sb on the Si site and Si on the Ni site, so it's probably only metastable against parting into those.", "r²SCAN": 23.1, "PBEsol": 22.6, "RPBE": 23.2, "LAK": 23.7}, {"member": "NiSi: Sb on the Si site", "r²SCAN": 2.4, "PBEsol": 2.36, "RPBE": 2.38, "LAK": 2.43}, {"member": "Rh: Sb on the Rh site", "r²SCAN": 3.47, "PBEsol": 3.53, "RPBE": 3.55, "LAK": 3.45}, {"member": "Ru: Sb on the Ru site", "r²SCAN": 8.34, "PBEsol": 8.38, "RPBE": 8.44, "LAK": 8.47}, {"member": "RuAl: Sb on the Al site", "r²SCAN": 0.428, "PBEsol": 0.417, "RPBE": 0.43, "LAK": 0.451}, {"member": "RuAl: Sb on the Ru site", "note": "Its r²SCAN energy of formation is about 0.3 eV lower than in the small cell, and so may not have converged. In r²SCAN it lies 0.4 eV above two separate defects, Sb on the Al site and Al on the Ru site, so it's probably only metastable against parting into those.", "r²SCAN": 8.26, "PBEsol": 8.44, "RPBE": 8.57, "LAK": 8.09}, {"member": "Ta: Sb on the Ta site", "r²SCAN": 6.79, "PBEsol": 6.34, "RPBE": 6.78, "LAK": 7.67}, {"member": "TiSi2: Sb on the Si site", "r²SCAN": 1.37, "PBEsol": 1.37, "RPBE": 1.38, "LAK": 1.29}, {"member": "TiSi2: Sb on the Ti site", "r²SCAN": 35.5, "PBEsol": 36.2, "RPBE": 36.8, "LAK": 34.1}, {"member": "Al: Sb on the Al site", "r²SCAN": 1.2, "PBEsol": 0.998, "RPBE": 0.994, "LAK": 1.14}, {"member": "Co: Sb on the Co site"}, {"member": "Nb: Sb on the Nb site", "r²SCAN": 5.79, "PBEsol": 5.56, "RPBE": 5.79, "LAK": 6.26}, {"member": "W: Sb on the W site", "note": "Spin–orbit coupling, which these values lack, raises the small cell's by 51%.", "r²SCAN": 8.62, "PBEsol": 7.75, "RPBE": 8.22, "LAK": 10.2}, {"member": "Ag: Sb on the Ag site", "r²SCAN": 7.15, "PBEsol": 6.71, "RPBE": 7.32, "LAK": 8.07}, {"member": "Au: Sb on the Au site", "r²SCAN": 6.5, "PBEsol": 6.51, "RPBE": 6.84, "LAK": 6.94}, {"member": "Ni: Sb on the Ni site"}, {"member": "Pd: Sb on the Pd site"}, {"member": "Pt: Sb on the Pt site"}]}]}